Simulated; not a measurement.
{"formula": "Cs2HgSn3Se8", "space_group": "P2_12_12_1", "property": "relaxed structure and ground state", "method": {"name": "r²SCAN+rVV10", "program": "dft", "spin_orbit_shift_from": {"band gap": "r²SCAN+rVV10+SOC", "formation energy": "r²SCAN+rVV10+SOC"}, "in_general": "The crystal is relaxed with density functional theory in a plane-wave PAW code, using r²SCAN+rVV10, with spin. That is r²SCAN, a meta-GGA functional, with the nonlocal rVV10 term for dispersion forces. DFT starts from a learned potential's guess (PET-MAD or PET-OMat) where that lies near the starting structure, and from the starting structure too where the guess goes far. A few collinear magnetic orders are tried wherever a moment survives, and the relaxation keeps the starting symmetry unless such an order lowers it. All this is at 0 K, for perfectly ordered crystals, without zero-point energy, spin–orbit coupling or a Hubbard U."}, "values": {"volume_Å3_per_atom": 33.37, "density_g_per_cm3": 5.17, "formation_energy_eV_per_atom": -0.721, "cohesive_energy_eV_per_atom": 3.17, "band_gap_eV": 1.4, "least_direct_gap_eV": 1.4, "formation_energy_with_spin_orbit_eV_per_atom": -0.722, "band_gap_with_spin_orbit_eV": 1.33, "magnetic_order": "none"}, "structure": {"cell": {"a": 7.962, "b": 12.639, "c": 18.569}, "sites": [["Cs", "4a", 0.2394, 0.1851, 0.1577], ["Cs", "4a", 0.2493, 0.119, 0.5487], ["Hg", "4a", 0.016, 0.9972, 0.3464], ["Sn", "4a", 0.0091, 0.4787, 0.6537], ["Sn", "4a", 0.2329, 0.4245, 0.9843], ["Sn", "4a", 0.2396, 0.4425, 0.3237], ["Se", "4a", 0.0068, 0.117, 0.9494], ["Se", "4a", 0.0144, 0.1077, 0.7379], ["Se", "4a", 0.0263, 0.8744, 0.2286], ["Se", "4a", 0.0357, 0.8666, 0.4594], ["Se", "4a", 0.2359, 0.6347, 0.1593], ["Se", "4a", 0.2347, 0.6236, 0.955], ["Se", "4a", 0.2393, 0.8584, 0.8509], ["Se", "4a", 0.2428, 0.6419, 0.354]], "relaxed_in": "r²SCAN+rVV10", "starting_structure": "a measured one from the Crystallography Open Database", "before_relaxation": {"space_group": "P2_12_12_1", "cell": {"a": 7.92, "b": 12.666, "c": 18.538}, "sites": [["Cs", "4a", 0.2402, 0.1832, 0.1584], ["Cs", "4a", 0.2488, 0.1242, 0.5498], ["Hg", "4a", 0.0189, 0.9973, 0.3472], ["Sn", "4a", 0.01, 0.4798, 0.6531], ["Sn", "4a", 0.2326, 0.4255, 0.9847], ["Sn", "4a", 0.2382, 0.4464, 0.3223], ["Se", "4a", 0.0059, 0.1164, 0.9496], ["Se", "4a", 0.0127, 0.1059, 0.7381], ["Se", "4a", 0.027, 0.8781, 0.2291], ["Se", "4a", 0.0354, 0.8682, 0.4592], ["Se", "4a", 0.2345, 0.6315, 0.1593], ["Se", "4a", 0.2362, 0.6218, 0.9526], ["Se", "4a", 0.2376, 0.8602, 0.8518], ["Se", "4a", 0.2431, 0.6429, 0.3557]]}}, "measured": ["Measured at an unlisted temperature: a = 7.920 Å, b = 12.666 Å and c = 18.538 Å (Morris et al., Chemistry of Materials, 2013; COD 4001815). The relaxed volume is 0.5% larger. In the measured cell, the relaxed fractional coordinates put every atom within 0.07 Å of its measured place."], "notes_on_the_results": {"notes": ["Relaxed Cs₂HgSn₃Se₈: space group P2_12_12_1, 56 atoms in the primitive cell, 33.37 Å³ per atom, 5.17 g/cm³", "Neighbours: Cs1 has 11 Se at 3.63 to 4.48 Å, 1 Cs at 4.34 Å, 4 Sn at 4.42 to 4.70 Å and 1 Hg at 4.44 Å [1 more Se at 5.13 Å]. Cs2 has 9 Se at 3.68 to 4.11 Å. Hg has 4 Se (1 at 2.66, 2 at 2.67 and 1 at 2.68 Å) [HgSe₄ tetrahedron, angles 96 to 119°]. Sn1, Sn2 and Sn3 have 4 Se at 2.48 to 2.60 Å [SnSe₄ tetrahedron, angles 96 to 118°]. Se1, Se2 and Se6 have 2 Sn at 2.55 to 2.60 Å (83 to 100° apart) and 3 Cs at 3.69 to 4.44 Å. Se3 has 1 Sn at 2.48 Å, 1 Hg at 2.68 Å (Sn–Se–Hg 95°) and 3 Cs (1 at 3.79, 1 at 3.83 and 1 at 4.48 Å). Se4 has 1 Sn at 2.49 Å, 1 Hg at 2.67 Å (Sn–Se–Hg 96°) and 3 Cs (1 at 3.85, 1 at 3.98 and 1 at 4.15 Å). Se5 has 1 Sn at 2.49 Å, 1 Hg at 2.66 Å (Sn–Se–Hg 104°) and 1 Cs at 3.73 Å. Se7 has 1 Sn at 2.50 Å, 1 Hg at 2.67 Å (Sn–Se–Hg 99°) and 2 Cs at 3.63 and 3.68 Å. Se8 has 2 Sn at 2.57 and 2.58 Å (84° apart) and 2 Cs at 3.88 and 4.16 Å. The shortest Sn–Sn distance is 3.43 Å and Hg–Sn 3.82 Å.", "Formation energy: −0.721 eV per atom, from bcc Cs (space group Im-3m), solid Hg (space group R-3m), grey Sn (space group Fd-3m) and trigonal Se (space group P3_121).", "Magnetism: no moments survive from a start with parallel spins.", "Band gap (r²SCAN+rVV10): 1.40 eV, direct, at Γ.", "Band gap in r²SCAN+rVV10, with spin–orbit coupling: 1.33 eV, against 1.40 eV without it. With it the gap is direct, or nearly so.", "In r²SCAN+rVV10 the coupling lowers the formation energy by 0.001 eV per atom, to −0.722."]}, "run_times": {"this_calculation": ["The learned potential PET-MAD, first guess at the structure, which DFT may not use (56 atoms): 12 s on 4 vCPUs (AMD EPYC).", "r²SCAN+rVV10 single point, 3 runs (56 atoms): from 26 s (4 k-points) to 2.9 min (6 k-points, spin-polarised) on 16 vCPUs, summing to 5.0 min.", "r²SCAN+rVV10 relaxation (56 atoms, 6 k-points, 6 steps): 2.0 min on 16 vCPUs (Intel Xeon).", "r²SCAN+rVV10 single point with band energies, 2 runs (56 atoms, 6 k-points): 67 s (bands at 14 k-points) and 1.9 min (bands at 27 k-points) on 16 vCPUs (AMD EPYC).", "r²SCAN+rVV10+SOC single point with band energies (56 atoms, 4 k-points, bands at 10 k-points): 4.7 min on 16 vCPUs (AMD EPYC).", "Together these used 3.9 vCPU-hours."]}}